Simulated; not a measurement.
{"formula": "Y4Co2InGe4", "space_group": "C2/m", "property": "magnetic moments under pressure", "method": {"name": "r²SCAN, from cells of slightly less and more volume with the shape and atoms relaxed, at 0 K", "program": "dft", "known_error": "In our tests of r²SCAN on three strongly magnetic metals, the net moment's fall with pressure was within 12% of the measured one in two of them, but three times too small in YFe₂, and in 29 crystals whose d ln m/d ln V was 1 or more, another meta-GGA found no magnetic order in half, and typically differed by a factor of two in the rest."}, "notes": ["The remaining notes are on the crystal's structure and ground state.", "r²SCAN can give a metal moments that are too large, or that the real one lacks, and can choose the wrong order."], "values": {"log_moment_slope_with_log_volume": 1.5, "hydrostatic_bulk_modulus_GPa": 91.9}, "structure": {"cell": {"a": 15.409, "b": 4.237, "c": 7.06, "beta": 108.38}, "sites": [["Y", "4i", 0.3468, 0, 0.0575], ["Y", "4i", 0.4079, 0, 0.6087], ["Co", "4i", 0.2196, 0, 0.6302], ["In", "2a", 0, 0, 0], ["Ge", "4i", 0.0679, 0, 0.6588], ["Ge", "4i", 0.2062, 0, 0.2704]], "relaxed_in": "r²SCAN", "starting_structure": "a calculated one from the Open Quantum Materials Database"}, "ground_state": {"method": "r²SCAN", "program": "dft", "energy_above_hull_meV_per_atom": 0, "magnetic_order": "antiferromagnetic"}, "notes_on_the_results": {"notes": ["With 2% less and more volume (steps of 0.02 in ln V), and the shape and atoms relaxed, in the same magnetic order, the pressure changes by +1.92 and −1.76 GPa, which is a bulk modulus of 91.9 GPa. Each 1% of volume changes a by 0.35%, b by 0.28% and c by 0.37%, and the angles too.", "The integral of the spin density's size, which is 0.33 μB per atom, changes by −3.02% when squeezed and by +2.98% when stretched, so d ln m/d ln V is 1.50."]}, "run_times": {"this_property": ["r²SCAN relaxation in a fixed cell, 7 runs (22 atoms, 216 k-points, spin-polarised): from 56 s (1 step) to 2.1 min (3 steps) on 16 vCPUs, summing to 11 min."]}}